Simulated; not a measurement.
{"formula": "NaAlNpO5", "space_group": "C2/c", "property": "effective masses", "method": {"name": "r²SCAN without spin–orbit coupling or phonons, as the bare bands' conductivity masses, averaged over each edge's carriers at 300 K", "program": "The DFT code and BoltzTraP2 26.3.1"}, "notes": ["A carrier's mass is the harmonic mean over directions.", "The distance to the next band is the least at one k-point, among the states within 0.1 eV of the edge.", "The moments are held in their order, which a real crystal may have lost at 300 K. Another order, even of nearly the same energy, can halve or double a heavy mass.", "Values are capped at 50 mₑ. A heavier mass is only rough, and the interpolation's noise can make it far too light.", "In reality an actinide's 5f bands are much changed by spin–orbit coupling and by correlation, which are left out, so the figures for any edge that is made of them are only a rough guide.", "The remaining notes are on the crystal's structure and ground state.", "A partly filled 5f shell has several states in r²SCAN, and a calculation can end in one that is up to 0.1 eV per atom above the lowest, with another gap and another ranking of the magnetic orders.", "The ground state's moments on neptunium are the spins alone, without the orbital moments that spin–orbit coupling brings. The real moments on neptunium, and their order, may be quite different, or they may vanish.", "r²SCAN puts the filled 5f levels of neptunium too high and the empty ones too low, so the real gap may be much wider than r²SCAN's, as it was by 1.5 to 2 eV in our tests of three dioxides.", "With spin–orbit coupling a gap in r²SCAN is usually too narrow, so it needn't be nearer the real one than the gap without.", "r²SCAN can choose the wrong magnetic order, or give one to a crystal that really has none."], "caution": "Some of these results are doubtful; see the notes after them.", "structure": {"cell": {"a": 6.932, "b": 9.118, "c": 7.781, "beta": 115.42}, "sites": [["Na", "4e", 0, 0.3372, 0.25], ["Al", "4e", 0, 0.687, 0.25], ["Np", "4a", 0, 0, 0], ["O", "4e", 0, 0.0835, 0.25], ["O", "8f", 0.1058, 0.2004, 0.6266], ["O", "8f", 0.1914, 0.4343, 0.9091]], "relaxed_in": "r²SCAN", "starting_structure": "a calculated one from the Alexandria database"}, "values": {"electron_mass_mₑ": 4.4, "electron_masses_by_direction_mₑ": {"at 2° from c": 1.7, "along b": 16, "at 2° from the normal to the bc plane": 25}, "electron_density_of_states_mass_mₑ": 6.5, "effective_density_of_conduction_states_at_300_K_per_cm3": 4.2e+20, "distance_to_the_next_conduction_band_of_its_spin_eV": 0.0, "hole_mass_mₑ": "over 50", "hole_masses_by_direction_mₑ": {"at 9° from c": "over 50", "along b": "over 50", "at 9° from the normal to the bc plane": "over 50"}, "hole_density_of_states_mass_mₑ": 47, "effective_density_of_valence_states_at_300_K_per_cm3": 8e+21, "distance_to_the_next_valence_band_of_its_spin_eV": 0.0}, "ground_state": {"method": "r²SCAN", "program": "dft", "energy_above_hull_meV_per_atom": 76, "magnetic_order": "antiferromagnetic"}, "notes_on_the_results": {"notes": ["Holes: 1700 mₑ at 9° from c, 4600 along b and 11000 at 9° from the normal to the bc plane, with a harmonic mean of 3400. Their density-of-states mass, with all bands and valleys, is 46.7 mₑ. At the edge's own wavevector, the next band of its spin lies 0.01 eV lower. Among the states within 0.1 eV of the edge, that vertical distance falls to zero.", "HSE06 puts a band edge in another valley, so the masses may differ from these.", "The gap of these bands, 1.96 eV, is well under HSE06's, 3.74, so their edges may be other states than the real ones, or have other shapes.", "The magnetic cell is twice as large as the crystal's primitive cell. That folds the bands, so the next band can be the same one, brought from another wavevector."], "on_the_method": {"known_error": "We have no test on magnets or on bands as narrow as its electrons' and holes', whose masses depend strongly on the functional, and whose real carriers often hop as small polarons."}}, "run_times": {"this_property": ["r²SCAN single point with band energies, 6 runs (32 atoms, 90 k-points, spin-polarised): from 41 s (bands at 12 k-points) to 5.5 min (bands at 320 k-points) on 16 vCPUs, summing to 13 min.", "BoltzTraP2, band interpolation and Boltzmann transport (32 atoms, 24 bands, 304 irreducible k-points): 6 s on 4 vCPUs (AMD EPYC).", "Together these used 3.6 vCPU-hours."]}}